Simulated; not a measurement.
{"formula": "Fe4Ni15Cu", "space_group": "P4/mmm", "property": "magnetic ground state among collinear orders", "method": {"name": "r²SCAN", "program": "dft", "known_error": "On metals of V to Ni other than oxides and halides in our tests, it told rightly whether a magnet has a net moment or is an antiferromagnet in 82 of 96, made strong magnets' net moments 14% too large on average, and gave moments to 13 of 22 that have no magnetic order. Its competing phases and elements may have used any of our builds. Put on one zero, their energies agreed within 0.13 meV per atom in nine of ten, but about one magnetic run in fifty ended in another state."}, "notes": ["The moments are spins alone, and a site's is that within a sphere whose radius is about 0.4 of its atom's shortest bond.", "A label such as Fe1 counts that element's sites, in the structure's order.", "Moments that are too large can reverse the polarisation's sign, as they do in iron.", "r²SCAN puts the magnetic metals Cr, Fe and Co too low in energy beside many of their compounds, so one that has been made can seem unstable, most of all where that element is among its competing phases.", "In our tests r²SCAN made most magnetic metals' net moments too large, a few by over half. A weak moment can be several times too large, and even a large one may not be real."], "caution": "Some of these results are doubtful; see the notes after them.", "values": {"magnetic_order": "ferromagnetic", "kind_of_order_is_decided_in_this_method": true, "net_moment_μB_per_formula_unit": 22.77, "magnetisation_T": 1.23, "site_moments_μB": {"Fe1": 3.15, "Fe2": 3.18, "Ni1": 0.68, "Ni2": 0.81, "Ni3": 0.79, "Ni4": 0.8, "Ni5": 0.72, "Ni6": 0.81}, "spin_polarisation_at_fermi_level_percent": -53, "list_of_orders": [{"order": "parallel spins", "energy_meV_per_magnetic_atom": 0}, {"order": "spins opposed in none of the Fe1–Fe1 pairs at 3.51 Å, none of the Fe2–Fe2 pairs at 3.51 Å, none of the Fe1–Fe2 pairs at 3.54 Å and all of the Fe1–Fe1 pairs at 6.94 Å", "energy_meV_per_magnetic_atom": 8.9}, {"order": "spins opposed in none of the Fe1–Fe1 pairs at 3.51 Å, 1/5 of the Fe2–Fe2 pairs at 3.51 Å, none of the Fe1–Fe2 pairs at 3.54 Å and none of the Fe1–Fe1 pairs at 6.94 Å", "energy_meV_per_magnetic_atom": 28}, {"order": "spins opposed in all of the Fe1–Fe1 pairs at 3.51 Å, 4/5 of the Fe2–Fe2 pairs at 3.51 Å, none of the Fe1–Fe2 pairs at 3.54 Å and none of the Fe1–Fe1 pairs at 6.94 Å", "energy_meV_per_magnetic_atom": 108}]}, "structure": {"cell": {"a": 3.511, "c": 17.534}, "sites": [["Fe", "2g", 0, 0, 0.1979], ["Fe", "2g", 0, 0, 0.3996], ["Ni", "1c", 0.5, 0.5, 0], ["Ni", "2e", 0, 0.5, 0.5], ["Ni", "2h", 0.5, 0.5, 0.2002], ["Ni", "2h", 0.5, 0.5, 0.3999], ["Ni", "4i", 0, 0.5, 0.1006], ["Ni", "4i", 0, 0.5, 0.2997], ["Cu", "1a", 0, 0, 0]], "relaxed_in": "r²SCAN", "starting_structure": "a calculated one from the Alexandria database"}, "ground_state": {"method": "r²SCAN", "program": "dft", "energy_above_hull_meV_per_atom": 8}, "notes_on_the_results": {"notes": ["By their coarse meshes of k-points, the list's energies can be several meV off.", "The polarisation is averaged over about 0.1 eV, and is negative since it favours the minority spin.", "This is the lowest state found from 27 collinear starts. The list's distances and energies, per Fe or Ni atom, are from rougher runs with fewer k-points, on the structure relaxed from parallel spins. With the two compared states relaxed and with the full k-points, the best other state lies 7.5 meV per Fe or Ni atom higher. The list leaves out further states, from +37 up."]}}